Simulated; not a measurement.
{"formula": "FeMoO4F", "space_group": "P4/nmm", "property": "magnetic ordering temperature, exchange couplings and magnons", "method": {"name": "r²SCAN linear response, with a classical Monte Carlo", "program": "The DFT code and UppASD 6.0.2", "known_error": "On insulators it came within a fifth of the measured ordering temperature for 10 of 16 in our first test, but within a quarter for only 3 of 11 in a second, where it gave 0.5 to 5 times the measured one."}, "notes": ["These values belong to the calculated collinear order, which may well not be the real one, and another order would have others.", "The spins are turned slightly, with all the electrons free to relax, and the energy is mapped on E = −Σ J e·e over pairs of unit vectors, so a positive J favours parallel spins.", "The response is on a k-mesh of 45 points, with 292 empty bands and a smearing of 0.05 eV.", "The response leaves out the U with which the crystal was relaxed.", "The model leaves out anisotropy, which can hold a collinear order against a small gain.", "The Curie–Weiss temperature is much rougher than an ordering temperature, and can have the wrong sign where couplings compete.", "A coupling's neighbours are the number of such pairs that an atom of its first site has, on average.", "With the same couplings, quantum spins S would have mean-field and Curie–Weiss temperatures (S + 1)/S times as large as these classical ones.", "For Cr, Mn, Fe and Ni, r²SCAN's couplings are about 1.1 to 1.7 times too strong (judging by Alaei et al., arXiv:2504.15764). Classical spins order too low, which partly hides that in the temperature.", "The remaining notes are on the crystal's structure and ground state.", "In our tests on oxides, the gap in r²SCAN with a U missed measured ones by 0.5 eV on average, and was about as often too wide as too narrow.", "r²SCAN+U can choose the wrong magnetic order, or give one to a crystal that really has none."], "caution": "Some of these results are doubtful; see the notes after them.", "structure": {"origin_choice": 2, "cell": {"a": 6.872, "c": 4.021}, "sites": [["Fe", "2c", 0.25, 0.25, 0.26], ["Mo", "2a", 0.75, 0.25, 0], ["O", "8i", 0.25, 0.5373, 0.2455], ["F", "2c", 0.25, 0.25, 0.7497]], "relaxed_in": "r²SCAN+U (U = 2.5 eV on Fe and 2.7 eV on Mo)", "starting_structure": "a calculated one from the Open Quantum Materials Database"}, "values": {"neel_temperature_K": null, "mean_field_temperature_K": null, "curie_weiss_temperature_K": -271, "model_keeps_the_order": false, "magnon_bandwidth_meV": null, "mean_spins_with_what_they_induce_μB": {"Fe": 4.92}, "chief_couplings": [{"pair": "Fe–Fe", "distance_Å": 4.02, "neighbours": 2, "spins": "opposed", "J_meV": -27.1}, {"pair": "Fe–Fe", "distance_Å": 5.29, "neighbours": 4, "spins": "half opposed", "J_meV": -2.9}, {"pair": "Fe–Fe", "distance_Å": 6.87, "neighbours": 4, "spins": "opposed", "J_meV": -1.2}]}, "ground_state": {"method": "r²SCAN+U", "program": "dft", "energy_above_hull_meV_per_atom": 10, "magnetic_order": "antiferromagnetic"}, "notes_on_the_results": {"notes": ["In this calculation it is an insulator.", "All of one atom's couplings add up to: Fe +61.0 meV. In such a sum each counts as positive where it favours this order. The model fades them out between 7 and 14 Å, and each sum is of the faded ones, though the chief couplings are given whole. In the model, parallel spins lie 65 meV per spin above this order, with the structure held.", "Cooled in UppASD, the model ends in another collinear order, 0.55 meV per spin below this order. That gain is 1.8% of the cooled state's energy. In that state the Fe–Fe pairs at 5.29 Å that are parallel in this order have a mean cosine of −1.00, and the Fe–Fe pairs at 6.87 Å that are opposed in this order have a mean cosine of +1.00.", "In a classical Monte Carlo (UppASD) the cooled state orders at 74 K, against 239 K in mean field. Since that state isn't the collinear order that was calculated, neither of its temperatures is given as a value. Couplings from small turns may not hold so far from the calculated order, so they suggest only that turning some spins would lower it. In two directions or three the order has next to no stiffness against a slow twist, since its couplings are weak there, or cancel. The Monte Carlo's figure then rests on what little holds the order together, and on the shape of the sample that was simulated, so it isn't given as a value. Whether and where the real crystal orders would also depend on quantum fluctuations and on the anisotropy, which is left out."]}, "run_times": {"this_property": ["r²SCAN single point (28 atoms, 45 k-points, spin-polarised, light settings): 8 s on 16 vCPUs (AMD EPYC).", "r²SCAN single point with exchange couplings (28 atoms, 45 k-points, spin-polarised): 3.5 min on 16 vCPUs (AMD EPYC).", "UppASD, classical Heisenberg Monte Carlo temperature scan with the model's ground state (4 spins and 228 couplings per cell, supercells of some thousands of spins): 34 s on 16 vCPUs (AMD EPYC).", "Together these used 66 vCPU-minutes."]}}